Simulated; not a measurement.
{"formula": "CrRh2Pt3", "space_group": "Fddd", "property": "electric field gradients and quadrupole couplings", "method": {"name": "r²SCAN", "program": "dft", "known_error": "These runs use the DFT code's usual PAW data, as the ground state did."}, "notes": ["The gradients are for atoms at rest. Vzz is the tensor's principal value of largest size. A site's number counts its element's sites in the structure's order.", "Spin–orbit coupling is left out, which can move the gradients at and beside Pt. In our tests it moved some heavy elements' by next to nothing, and Bi's in Bi₂Se₃ by over half.", "The gradients are those of the magnetic state, whose order, uneven filling of the orbitals or slight distortion can give a site a gradient or an asymmetry that the structure's symmetry forbids. Where it makes a site's atoms differ, the largest is given.", "The remaining notes are on the crystal's structure and ground state.", "r²SCAN puts the magnetic metals Cr, Fe and Co too low in energy beside many of their compounds, so one that has been made can seem unstable, most of all where that element is among its competing phases.", "r²SCAN can give a metal moments that are too large, or that the real one lacks, and can choose the wrong order."], "caution": "Some of these results are doubtful; see the notes after them.", "structure": {"origin_choice": 2, "cell": {"a": 5.444, "b": 7.751, "c": 16.446}, "sites": [["Cr", "8a", 0.125, 0.125, 0.125], ["Rh", "16g", 0.125, 0.125, 0.4598], ["Pt", "8b", 0.125, 0.125, 0.625], ["Pt", "16g", 0.125, 0.125, 0.2936]], "relaxed_in": "r²SCAN", "starting_structure": "a calculated one from the Alexandria database"}, "values": {"sites": {"Cr": {"Vzz_1e21_V_per_m2": null}, "Rh": {"Vzz_1e21_V_per_m2": 1.99, "asymmetry": 0.36}, "Pt1": {"Vzz_1e21_V_per_m2": -5.04, "asymmetry": 0.72, "Vzz_axis": "along b"}, "Pt2": {"Vzz_1e21_V_per_m2": -2.19, "asymmetry": 0.8, "Vzz_axis": "at 76° to its shortest bond (to Cr)"}}}, "ground_state": {"method": "r²SCAN", "program": "dft", "energy_above_hull_meV_per_atom": 34, "magnetic_order": "antiferromagnetic"}, "notes_on_the_results": {"notes": ["In 10²¹ V/m², Vzz comes out as −0.09 (asymmetry 0.55) at Cr. That isn't given as a value, since it changes much with the k-points.", "At Pt2, a coarser mesh of k-points changes the gradient by 10%.", "By Löwdin's projections in the DFT code, Pt1's d orbitals hold 8.87 electrons, and dxy + dx²−y² − (dxz + dyz)/2 − dz² is +0.02, with z along the axis of Vzz; Pt2's d orbitals hold 8.93 electrons, and dxy + dx²−y² − (dxz + dyz)/2 − dz² is −0.01, with z along the axis of Vzz. These counts move charge from anions to cations, so they compare only between sites with like neighbours, and to about 0.03 electron. A positive imbalance makes Vzz more positive, but uneven p orbitals, which aren't counted, often outweigh it.", "The gradient at Pt1 and Pt2 is what is left of large parts that cancel.", "At Rh, a coarser mesh of k-points may change the gradient by up to a quarter, or by 0.04 × 10²¹ V/m² where it is small.", "We haven't compared a gradient at Pt1 and Pt2 with measurement, so the known error doesn't cover it.", "Where the asymmetry is near 1, Vzz's sign and axis say little.", "The remaining notes are on the crystal's structure and ground state.", "In its magnetic order, a distortion shifts atoms by up to 0.02 Å, which is averaged out in the structure that is given."]}, "run_times": {"this_property": ["r²SCAN single point with electric field gradients (24 atoms, 540 k-points, spin-polarised): 5.8 min on 16 vCPUs (Intel Xeon).", "r²SCAN single point with electric field gradients on a coarser k-mesh as a check (24 atoms, 270 k-points, spin-polarised): 59 s on 16 vCPUs (Intel Xeon).", "r²SCAN single point (24 atoms, 270 k-points, spin-polarised): 1.7 min on 16 vCPUs (AMD EPYC).", "Together these used 2.3 vCPU-hours."]}}